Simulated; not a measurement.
{"formula": "HoMnO3", "space_group": "P6_3cm", "property": "the elastic constants, and the bulk, shear and Young's moduli", "method": {"name": "small strains, starting from the crystal as relaxed in SCAN", "program": "VASP 6.6.1", "run_in": "SCAN", "as_run": ["VASP strained the relaxed crystal, in SCAN."], "in_general": "The cell is strained slightly along each independent direction, its atoms are relaxed, and the elastic constants are read from the stresses, in the ground state's own method and magnetic order. The moduli are Hill's means for a dense polycrystal at 0 K. They say how a perfect crystal gives at first, and nothing of when it yields or breaks. Our DFT code, VASP or ABINIT gives the forces and stresses, and our own scripts fit the constants to them. Outside our DFT code they also relax the atoms, and they correct VASP's stress for its cutoff.", "caveats": ["Our PAW files hold the 4f electrons of Ho in the core, as those of a trivalent ion, so its 4f moments and levels are left out unless a method treats that shell by name."]}, "notes": ["VASP strained the relaxed crystal, in SCAN."], "values": {"bulk_modulus_in_GPa": 176, "shear_modulus_in_GPa": 80, "Young's_modulus_in_GPa": 209}, "structure": {"cell": {"a": 6.057, "c": 11.397}, "sites": [["Ho", "2a", 0, 0, 0], ["Ho", "4b", "1/3", "2/3", 0.0473], ["Mn", "6c", 0.3339, 0, 0.2771], ["O", "2a", 0, 0, 0.3005], ["O", "4b", "1/3", "2/3", 0.2573], ["O", "6c", 0.3054, 0, 0.1138], ["O", "6c", 0.3608, 0, 0.4398]], "relaxed_in": "SCAN", "starting_structure": "a measured one from the Crystallography Open Database"}, "notes_on_the_results": {"notes": ["Elastic constants in GPa (atoms relaxed under strains of about 1%, x along a and y in the plane of a and b, averaged over magnetic domains): C₁₁ = 241, C₁₂ = 121, C₁₃ = 135, C₃₃ = 346, C₄₄ = 104.", "A polycrystal, by Hill's mean: bulk modulus 176 GPa, shear modulus 80.2 GPa, Young's modulus 209 GPa, Poisson's ratio 0.30."], "on_the_method": {"caveats": ["Its ground state is ferrimagnetic by opposed spins, unequal in size or number, on sites that are all alike in the starting structure."]}}, "run_times": {"this_calculation": ["The learned potential PET-OMat, finite-difference Hessian to precondition DFT's relaxation, 7 runs (30 atoms): 17 to 21 s each on 4 vCPUs (AMD EPYC), summing to 2.3 min.", "VASP, SCAN relaxation in a fixed cell for the elastic constants, 7 runs (30 atoms, 75 k-points, spin-polarised): from 24 min (2 steps) to 1.8 h (12 steps) on 32 vCPUs, summing to 6.4 h.", "Together these used 205 vCPU-hours."]}}